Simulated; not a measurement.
{"formula": "Pd15InBi4", "space_group": "P4/mmm", "property": "relaxed structure and formation energy", "method": {"name": "r²SCAN", "program": "dft", "known_error": "On compounds other than oxides and halides in our tests, it missed measured formation enthalpies by 0.06 eV per atom and volumes by 1.6% on average. Its competing phases and elements may have used any of our builds. Put on one zero, their energies agreed within 0.13 meV per atom in nine of ten, but about one magnetic run in fifty ended in another state."}, "notes": ["A learned potential took the relaxation's first steps, and DFT finished it. No distortion of lower symmetry was looked for, except any that an order of spins or orbitals brings, so the crystal may be unstable against one.", "The hull is built from a list of measured and predicted phases of these elements, in the same method. Most of those were relaxed by a learned potential and then loosely by DFT, which in a few left the potential's cell as it was.", "In our tests the cohesive energies of 22 transition metals missed by 0.4 eV per atom on average, and a compound carries its elements' errors in proportion.", "Without spin–orbit coupling, which lowers free atoms of Tl, Pb, Bi and Po, the cohesive energy is too high.", "The states at the Fermi level are averaged over about 0.1 eV.", "A label such as Pd1 counts that element's sites, in the structure's order.", "The formation energy is relative to fcc Pd (ferromagnetic in r²SCAN, unlike the real metal; the moments lower that metal by about 10 meV per Pd atom), tetragonal In and rhombohedral Bi.", "Our list of phases has no other structure of this formula, so none was compared."], "structure": {"cell": {"a": 4.09, "c": 20.296}, "sites": [["Pd", "1a", 0, 0, 0], ["Pd", "2e", 0, 0.5, 0.5], ["Pd", "2g", 0, 0, 0.1994], ["Pd", "2g", 0, 0, 0.3993], ["Pd", "4i", 0, 0.5, 0.096], ["Pd", "4i", 0, 0.5, 0.2982], ["In", "1c", 0.5, 0.5, 0], ["Bi", "2h", 0.5, 0.5, 0.194], ["Bi", "2h", 0.5, 0.5, 0.3983]], "relaxed_in": "r²SCAN", "before_relaxation": {"source": "a calculated one from the Alexandria database", "space_group": "P4/mmm", "cell": {"a": 4.129, "c": 20.506}, "sites": [["Pd", "1a", 0, 0, 0], ["Pd", "2e", 0, 0.5, 0.5], ["Pd", "2g", 0, 0, 0.1992], ["Pd", "2g", 0, 0, 0.3994], ["Pd", "4i", 0, 0.5, 0.0959], ["Pd", "4i", 0, 0.5, 0.2982], ["In", "1c", 0.5, 0.5, 0], ["Bi", "2h", 0.5, 0.5, 0.1939], ["Bi", "2h", 0.5, 0.5, 0.3984]]}}, "values": {"formation_energy_eV_per_atom": -0.283, "energy_above_hull_meV_per_atom": 16, "cohesive_energy_eV_per_atom": 3.93, "band_gap_eV": 0.0, "states_at_fermi_level_per_eV_per_atom": 0.6, "unenhanced_sommerfeld_coefficient_mJ_per_K2_per_mol_of_atoms": 1.42, "density_g_per_cm3": 12.46, "volume_Å3_per_atom": 16.98, "magnetic_order": "none", "formation_energy_with_spin_orbit_eV_per_atom": -0.239, "band_gap_with_spin_orbit_eV": 0.0, "states_at_fermi_level_with_spin_orbit_per_eV_per_atom": 0.61, "dimensions_of_bonding": 3, "is_polar": false, "nearest_neighbours_Å": {"Pd–In": 2.82, "Pd–Pd": 2.82, "Pd–Bi": 2.85}, "neighbours": {"Pd1": "8 Pd at 2.82 Å and 4 In at 2.89 Å [cuboctahedron]", "Pd2, Pd3, Pd4 and Pd6": "8 Pd at 2.86 to 2.93 Å and 4 Bi at 2.88 to 2.94 Å [cuboctahedron]", "Pd5": "8 Pd (2 at 2.82, 4 at 2.89 and 2 at 2.93 Å), 2 In at 2.82 Å and 2 Bi at 2.85 Å [cuboctahedron]", "In": "12 Pd (8 at 2.82 and 4 at 2.89 Å) [cuboctahedron]", "Bi1 and Bi2": "12 Pd at 2.85 to 2.94 Å [cuboctahedron]"}, "shortest_distances_of_other_pairs_Å": {"In–Bi": 3.94}, "lowest_mixture_of_other_formulas": [{"formula": "Pd3Bi", "space_group": "Pmma", "share_of_atoms": 0.6, "formation_energy_eV_per_atom": -0.239, "structure_is_from": "the Materials Project"}, {"formula": "Pd6InBi", "space_group": "P4/mmm", "share_of_atoms": 0.4, "formation_energy_eV_per_atom": -0.388, "structure_is_from": "Alexandria"}], "energy_above_that_mixture_meV_per_atom": 16}, "notes_on_the_results": {"notes": ["The values with spin–orbit coupling rest on a further run, with no atom moved. All the others leave it out. In our tests on four compounds of Pb, formation energies lay 0.12 eV per atom below measured enthalpies on average without the coupling, and 0.03 below with it. The coupling's change in the states at the Fermi level is only rough, above all near a band's edge, since its tetrahedra aren't corrected for the bands' curvature.", "The relaxed crystal is itself among the listed phases, one from Alexandria.", "No lower state came from starting with parallel or opposed spins."]}, "run_times": {"relaxation_and_ground_state": ["The learned potential PET-MAD, first guess at the structure, which DFT may not use (20 atoms): 15 s on 4 vCPUs (AMD EPYC).", "r²SCAN single point, 8 runs (20 atoms): from 31 s (98 k-points, light settings) to 66 s (98 k-points, spin-polarised, light settings) on 4 vCPUs (Intel Xeon), summing to 7.1 min.", "r²SCAN single point, 4 runs (20 atoms): from 15 s to 54 s (both of those: 98 k-points, spin-polarised, light settings) on 16 vCPUs (Intel Xeon), summing to 2.3 min.", "r²SCAN relaxation (20 atoms, 128 k-points, 5 steps): 18 s on 16 vCPUs (Intel Xeon).", "r²SCAN single point with band energies (20 atoms, 128 k-points, bands at 96 k-points): 32 s on 16 vCPUs (Intel Xeon).", "r²SCAN single point with density of states (20 atoms, 50 k-points, 400-point k-mesh for the density of states): 20 s on 16 vCPUs (Intel Xeon).", "r²SCAN+SOC single point with density of states (20 atoms, 50 k-points, 400-point k-mesh for the density of states): 1.7 min on 16 vCPUs (Intel Xeon).", "Together these used 1.9 vCPU-hours."]}}